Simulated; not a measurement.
{"formula": "Y3TeO7", "space_group": "Cmcm", "property": "band gap", "method": {"name": "HSE06, without phonons or spin–orbit coupling, but for the values that name the coupling", "program": "dft", "known_error": "In our tests HSE06 closed several narrow gaps, of up to 0.3 eV, and an optical one of 0.75 eV. A zero can also be false where the real crystal has a lower symmetry."}, "notes": ["The calculation keeps the crystal's symmetry, so it could miss a gap that needs orbitals or charges to order, or atoms to pair."], "caution": "The crystal's structure or ground state is in some doubt; see the notes after the results.", "values": {"band_gap_eV": 0.0, "band_gap_with_spin_orbit_eV": 0.0}, "structure": {"cell": {"a": 7.472, "b": 10.55, "c": 7.584}, "sites": [["Y", "4a", 0, 0, 0], ["Y", "8g", 0.235, 0.2643, 0.25], ["Te", "4b", 0, 0.5, 0], ["O", "4c", 0, 0.1386, 0.25], ["O", "4c", 0, 0.4322, 0.25], ["O", "4c", 0, 0.8696, 0.25], ["O", "16h", 0.2038, 0.3743, 0.5285]], "relaxed_in": "r²SCAN", "starting_structure": "a calculated one from the Alexandria database"}, "ground_state": {"method": "r²SCAN", "program": "dft", "energy_above_hull_meV_per_atom": 125, "band_gap_eV": 0.0, "band_gap_with_spin_orbit_eV": 0.0, "magnetic_order": "none"}, "notes_on_the_results": {"notes": ["When HSE06 is made self-consistent with spin–orbit coupling, there is still no gap.", "The remaining notes are on the crystal's structure and ground state.", "The crystal's relaxation began in space group C222_1 with 22 atoms in the primitive cell, and ended within 0.03 Å of the higher symmetry of space group Cmcm.", "The ground state's Fermi level lies about 0.8 eV above a gap of about 1.7 eV, with 2 electrons between them for every 22 atoms, and about 0.8 eV below a gap of about 1.3 eV, with 2 holes between them for every 22 atoms.", "By the formula's charges, its Te has a partly filled s shell, so in the real crystal those ions may split into two valences and open a gap. In our tests BaBiO₃, SrBiO₃ and BiO₂ were metals with one Bi site, but had gaps in lower forms with two."]}, "run_times": {"this_property": ["HSE06 single point with band energies (22 atoms, 64 k-points, bands at 6 k-points): 53 s on 16 vCPUs (AMD EPYC).", "r²SCAN+SOC single point with band energies (22 atoms, 5×5×5 k-mesh, with a search for the band edges over many further k-points): 53 s on 16 vCPUs (AMD EPYC).", "HSE06+SOC single point (22 atoms, 64 k-points): 3.7 min on 32 vCPUs (AMD EPYC).", "Together these used 2.4 vCPU-hours."]}}